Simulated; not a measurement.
{"formula": "VPt5", "space_group": "Cmmm", "property": "relaxed structure and formation energy", "method": {"name": "r²SCAN", "program": "our DFT code", "known_error": "On magnetic metals in our tests, it missed measured formation enthalpies by 0.08 eV per atom and volumes by 2% on average. Its competing phases and elements may have used any of our builds. Put on one zero, their energies agreed within 0.13 meV per atom in nine of ten, but about one magnetic run in fifty ended in another state."}, "notes": ["A learned potential took the relaxation's first steps, and DFT finished it. No distortion of lower symmetry was looked for, except any that an order of spins or orbitals brings, so the crystal may be unstable against one.", "The values with spin–orbit coupling rest on a further run, with no atom moved and the spins started along c. All the others leave it out. In our tests on six compounds, our DFT code and VASP differed by 0.01 eV per atom on average in the coupling's effect on the formation energy.", "The hull is built from a list of measured and predicted phases of these elements, in the same method. Most of those were relaxed by a learned potential and then loosely by DFT, which in a few left the potential's cell as it was.", "In our tests the cohesive energies of 22 transition metals missed by 0.4 eV per atom on average, and a compound carries its elements' errors in proportion.", "The states at the Fermi level are averaged over about 0.1 eV.", "A label such as Pt1 counts that element's sites, in the structure's order.", "The formation energy is relative to bcc V and fcc Pt.", "Our list of phases has no other structure of this formula, so none was compared.", "r²SCAN can give a metal moments that are too large, or that the real one lacks, and can choose the wrong order."], "structure": {"cell": {"a": 3.863, "b": 11.816, "c": 3.925}, "sites": [["V", "2a", 0, 0, 0], ["Pt", "2c", 0.5, 0, 0.5], ["Pt", "4i", 0, 0.3412, 0], ["Pt", "4j", 0, 0.1646, 0.5]], "relaxed_in": "r²SCAN", "before_relaxation": {"source": "a calculated one from the Alexandria database", "space_group": "Cmmm", "cell": {"a": 3.899, "b": 11.821, "c": 3.963}, "sites": [["V", "2a", 0, 0, 0], ["Pt", "2c", 0.5, 0, 0.5], ["Pt", "4i", 0, 0.3417, 0], ["Pt", "4j", 0, 0.1636, 0.5]]}}, "values": {"formation_energy_eV_per_atom": -0.39, "energy_above_hull_meV_per_atom": 0, "cohesive_energy_eV_per_atom": 5.9, "band_gap_eV": 0.0, "states_at_fermi_level_per_eV_per_atom": 1.08, "unenhanced_sommerfeld_coefficient_mJ_per_K2_per_mol_of_atoms": 2.54, "density_g_per_cm3": 19.02, "volume_Å3_per_atom": 14.93, "magnetic_order": "ferromagnetic", "kind_of_order_is_decided_in_this_method": true, "net_moment_μB_per_formula_unit": 1.27, "formation_energy_with_spin_orbit_eV_per_atom": -0.376, "band_gap_with_spin_orbit_eV": 0.0, "states_at_fermi_level_with_spin_orbit_per_eV_per_atom": 1.07, "dimensions_of_bonding": 3, "is_polar": false, "nearest_neighbours_Å": {"V–Pt": 2.69, "Pt–Pt": 2.71}, "neighbours": {"V": "12 Pt (4 at 2.69, 4 at 2.75 and 4 at 2.76 Å) [cuboctahedron]", "Pt1": "8 Pt (4 at 2.71 and 4 at 2.74 Å) and 4 V at 2.75 Å [cuboctahedron]", "Pt2": "2 V at 2.69 Å and 10 Pt at 2.71 to 2.89 Å [cuboctahedron]", "Pt3": "10 Pt at 2.74 to 2.87 Å and 2 V at 2.76 Å [cuboctahedron]"}, "shortest_distances_of_other_pairs_Å": {"V–V": 3.86}, "lowest_mixture_of_other_formulas": [{"formula": "VPt8", "space_group": "I4/mmm", "share_of_atoms": 0.6, "formation_energy_eV_per_atom": -0.294, "structure_is_from": "the Materials Project"}, {"formula": "VPt3", "space_group": "Pm-3m", "share_of_atoms": 0.4, "formation_energy_eV_per_atom": -0.524, "structure_is_from": "the Materials Project"}], "energy_above_that_mixture_meV_per_atom": -4}, "notes_on_the_results": {"notes": ["The relaxed crystal is itself among the listed phases, one from Alexandria."]}, "run_times": {"relaxation_and_ground_state": ["The learned potential PET-OMat, first guess at the structure, which DFT may not use (6 atoms): 8 s on 4 vCPUs (AMD EPYC).", "Our DFT code, r²SCAN single point, 11 runs: from 7 s (6 atoms, 324 k-points, light settings) to 46 s (6 atoms, 972 k-points, spin-polarised) on 4 vCPUs (Intel Xeon), summing to 3.7 min.", "Our DFT code, r²SCAN single point, 4 runs (spin-polarised): from 8 s (12 atoms, 270 k-points, light settings) to 86 s (24 atoms, 120 k-points, light settings) on 16 vCPUs, summing to 2.0 min.", "Our DFT code, r²SCAN relaxation, 3 runs (spin-polarised): from 6 s (6 atoms, 400 k-points, 5 steps) to 28 s (12 atoms, 486 k-points, 4 steps) on 16 vCPUs, summing to 42 s.", "Our DFT code, r²SCAN single point with band energies (6 atoms, 972 k-points, bands at 375 k-points, spin-polarised): 18 s on 16 vCPUs (Intel Xeon).", "Our DFT code, r²SCAN single point with density of states (6 atoms, 288 k-points, 2,304-point k-mesh for the density of states, spin-polarised): 7 s on 16 vCPUs (AMD EPYC).", "Our DFT code, r²SCAN+SOC single point with density of states (6 atoms, 288 k-points, 2,304-point k-mesh for the density of states): 31 s on 16 vCPUs (Intel Xeon).", "Together these used 74 vCPU-minutes."]}}